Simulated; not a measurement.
{"formula": "Mo2BC", "space_group": "Cmcm", "property": "relaxed structure and ground state", "method": {"name": "BEEF-vdW", "program": "VASP 6.6.1", "in_general": "The crystal is relaxed with density functional theory in VASP, a plane-wave PAW code, using BEEF-vdW, a nonlocal van der Waals functional that was trained on molecules, solids and surfaces, with spin. DFT starts from a learned potential's guess (PET-MAD or PET-OMat) where that lies near the starting structure, and from the starting structure too where the guess goes far. A few collinear magnetic orders are tried wherever a moment survives, and the relaxation keeps the starting symmetry unless such an order lowers it. All this is at 0 K, for perfectly ordered crystals, without zero-point energy, spin–orbit coupling or a Hubbard U. VASP gives the energies, forces and stresses, and our own optimiser moves the atoms and the cell, with the stress corrected for the finite cutoff."}, "structure": {"cell": {"a": 3.108, "b": 17.489, "c": 3.073}, "sites": [["Mo", "4c", 0, 0.0719, 0.25], ["Mo", "4c", 0, 0.3148, 0.25], ["B", "4c", 0, 0.4717, 0.25], ["C", "4c", 0, 0.1914, 0.25]], "relaxed_in": "BEEF-vdW", "starting_structure": "a calculated one from the Materials Project", "before_relaxation": {"space_group": "Cmcm", "cell": {"a": 3.115, "b": 17.541, "c": 3.077}, "sites": [["Mo", "4c", 0, 0.0719, 0.25], ["Mo", "4c", 0, 0.3145, 0.25], ["B", "4c", 0, 0.4721, 0.25], ["C", "4c", 0, 0.1912, 0.25]]}}, "values": {"volume_Å3_per_atom": 10.44, "density_g_per_cm3": 8.54, "formation_energy_eV_per_atom": -0.255, "band_gap_eV": 0.0, "magnetic_order": "none"}, "notes_on_the_results": {"notes": ["Relaxed Mo₂BC: space group Cmcm, 8 atoms in the primitive cell, 10.44 Å³ per atom, 8.54 g/cm³", "Neighbours: Mo1 has 1 C at 2.09 Å, 6 B (4 at 2.31 and 2 at 2.34 Å) and 10 Mo (6 at 2.95, 2 at 3.07 and 2 at 3.11 Å). Mo2 has 5 C (1 at 2.16 and 4 at 2.19 Å), 1 B at 2.74 Å and 12 Mo at 2.95 to 3.15 Å [MoC₅B octahedron, uneven bonds]. B has 2 B at 1.83 Å (114° apart) and 7 Mo (4 at 2.31, 2 at 2.34 and 1 at 2.74 Å). C has 6 Mo (1 at 2.09, 1 at 2.16 and 4 at 2.19 Å).", "Formation energy: −0.255 eV per atom, from bcc Mo (space group Im-3m), α-rhombohedral B (space group R-3m) and graphite (space group P6_3/mmc).", "Magnetism: no moments. No lower state came from starting with parallel spins.", "Band gap (BEEF-vdW): none, so it is a metal. The density of states at the Fermi level, averaged over about 0.1 eV, is 0.38 per eV per atom."]}, "run_times": {"this_calculation": ["VASP, BEEF-vdW single point, 4 runs (8 atoms): from 30 s (280 k-points, light settings) to 2.0 min (280 k-points, spin-polarised, light settings) on 16 vCPUs, summing to 5.0 min.", "The learned potential PET-OMat, finite-difference Hessian to precondition DFT's relaxation, 2 runs (8 atoms): 8 to 9 s each on 4 vCPUs (AMD EPYC).", "VASP, BEEF-vdW relaxation, 2 runs (8 atoms, 5 steps): 2.7 min (240 k-points) and 5.5 min (640 k-points) on 16 vCPUs.", "VASP, BEEF-vdW single point with band energies (8 atoms, 640 k-points, bands at 264 k-points): 2.1 min on 16 vCPUs (AMD EPYC).", "Together these used 4.1 vCPU-hours."]}}